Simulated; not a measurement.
{"formula": "CaMg3Sn2", "space_group": "C2/m", "property": "relaxed structure and formation energy", "method": {"name": "r²SCAN", "program": "dft", "known_error": "On alloys and other crystals with few anions or none in our tests, it missed measured formation enthalpies by 0.05 eV per atom and volumes by 1.5% on average. Its competing phases and elements may have used any of our builds. Put on one zero, their energies agreed within 0.13 meV per atom in nine of ten, but about one magnetic run in fifty ended in another state."}, "notes": ["A learned potential took the relaxation's first steps, and DFT finished it. No distortion of lower symmetry was looked for, except any that an order of spins or orbitals brings, so the crystal may be unstable against one.", "The values with spin–orbit coupling rest on a further run, with no atom moved. All the others leave it out.", "The hull is built from a list of measured and predicted phases of these elements, in the same method. Most of those were relaxed by a learned potential and then loosely by DFT, which in a few left the potential's cell as it was.", "The states at the Fermi level are averaged over about 0.1 eV.", "A label such as Mg1 counts that element's sites, in the structure's order.", "The formation energy is relative to fcc Ca, hcp Mg and grey Sn.", "Our list of phases has no other structure of this formula, so none was compared.", "r²SCAN puts grey tin, the reference for Sn, about 0.1 eV per atom too far below white tin, the metal (against the real difference in Mehl et al., arXiv:2010.07168). So a metal's formation energy can be about 0.1 eV too high for each Sn atom, as our fit to measured intermetallics also finds, with a wide scatter. That changes its energy above the hull only where elemental Sn is a competing phase."], "structure": {"cell": {"a": 18.003, "b": 4.577, "c": 8.73, "beta": 118.93}, "sites": [["Ca", "4i", 0.1378, 0, 0.2172], ["Mg", "4i", 0.0479, 0, 0.7023], ["Mg", "4i", 0.3149, 0, 0.088], ["Mg", "4i", 0.3987, 0, 0.4832], ["Sn", "4i", 0.2139, 0, 0.7065], ["Sn", "4i", 0.4895, 0, 0.153]], "relaxed_in": "r²SCAN", "before_relaxation": {"source": "a calculated one from the Alexandria database", "space_group": "C2/m", "cell": {"a": 18.071, "b": 4.58, "c": 8.694, "beta": 118.05}, "sites": [["Ca", "4i", 0.1342, 0, 0.2083], ["Mg", "4i", 0.0507, 0, 0.6973], ["Mg", "4i", 0.3125, 0, 0.0888], ["Mg", "4i", 0.3958, 0, 0.4873], ["Sn", "4i", 0.2178, 0, 0.7021], ["Sn", "4i", 0.487, 0, 0.1513]]}}, "values": {"formation_energy_eV_per_atom": -0.35, "energy_above_hull_meV_per_atom": 105, "cohesive_energy_eV_per_atom": 2.64, "band_gap_eV": 0.0, "states_at_fermi_level_per_eV_per_atom": 0.34, "unenhanced_sommerfeld_coefficient_mJ_per_K2_per_mol_of_atoms": 0.79, "density_g_per_cm3": 3.7, "volume_Å3_per_atom": 26.24, "magnetic_order": "none", "formation_energy_with_spin_orbit_eV_per_atom": -0.351, "band_gap_with_spin_orbit_eV": 0.0, "states_at_fermi_level_with_spin_orbit_per_eV_per_atom": 0.34, "dimensions_of_bonding": 3, "is_polar": false, "nearest_neighbours_Å": {"Mg–Sn": 2.82, "Ca–Sn": 3.33}, "neighbours": {"Ca": "7 Sn at 3.33 to 3.80 Å and 7 Mg at 3.74 to 3.97 Å", "Mg1": "3 Sn (2 at 2.85 and 1 at 2.97 Å), 7 Mg (1 at 3.09, 4 at 3.21 and 2 at 3.34 Å) and 2 Ca at 3.74 and 3.97 Å", "Mg2": "4 Sn (1 at 2.91, 1 at 2.92 and 2 at 3.10 Å), 5 Mg (1 at 3.02, 2 at 3.10 and 2 at 3.21 Å) and 3 Ca (1 at 3.86 and 2 at 3.91 Å)", "Mg3": "3 Sn (1 at 2.82 and 2 at 2.97 Å), 6 Mg at 3.02 to 3.52 Å and 2 Ca at 3.77 Å", "Sn1": "6 Mg (1 at 2.92, 3 at 2.97 and 2 at 3.10 Å) and 3 Ca (2 at 3.33 and 1 at 3.80 Å)", "Sn2": "4 Mg (1 at 2.82, 2 at 2.85 and 1 at 2.91 Å), 1 Sn at 2.87 Å and 4 Ca (2 at 3.35 and 2 at 3.71 Å)"}, "lowest_mixture_of_other_formulas": [{"formula": "Mg2Sn", "space_group": "Fm-3m", "share_of_atoms": 0.5, "formation_energy_eV_per_atom": -0.26, "structure_is_from": "the Materials Project"}, {"formula": "CaMgSn", "space_group": "Pnma", "share_of_atoms": 0.5, "formation_energy_eV_per_atom": -0.65, "structure_is_from": "the Materials Project"}], "energy_above_that_mixture_meV_per_atom": 105}, "notes_on_the_results": {"notes": ["No moments survive from a start with parallel spins. The first, coarse run had moments, which died in the relaxation."]}, "run_times": {"relaxation_and_ground_state": ["The learned potential PET-MAD, first guess at the structure, which DFT may not use (12 atoms): 11 s on 4 vCPUs (Intel Xeon).", "r²SCAN single point, 2 runs (12 atoms): 20 s (120 k-points, light settings) and 32 s (36 k-points, spin-polarised) on 4 vCPUs (Intel Xeon).", "r²SCAN single point, 2 runs (12 atoms): 5 s (288 k-points) and 10 s (120 k-points, spin-polarised, light settings) on 16 vCPUs.", "r²SCAN relaxation, 2 runs (12 atoms, 135 k-points, spin-polarised, 6 steps): 43 to 48 s each on 16 vCPUs (Intel Xeon).", "r²SCAN single point with band energies (12 atoms, 135 k-points, bands at 214 k-points): 7 s on 16 vCPUs (AMD EPYC).", "r²SCAN single point with density of states (12 atoms, 80 k-points, 640-point k-mesh for the density of states): 18 s on 16 vCPUs (Intel Xeon).", "r²SCAN+SOC single point with density of states (12 atoms, 80 k-points, 640-point k-mesh for the density of states): 32 s on 16 vCPUs (AMD EPYC).", "Together these used 48 vCPU-minutes."]}}